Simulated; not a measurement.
{"series": "Sn on Ga in β-Ga₂O₃", "what_changes": "the dopant's concentration, and with it the shape of its ordered array", "about": "These values are gathered from the members' own records, and the series may have further members that aren't given here. A pair of members is compared in the methods that have both. The methods disagree on it if two put it in opposite orders, each by more than any stated margin, and it's otherwise too close to tell if one is within that margin. Signs are counted likewise. A percentage is null where the mean size is within the margin. Agreement between methods doesn't show that they're right.", "quantities": [{"quantity": "free electrons for each dopant, with holes negative", "methods_and_checks": ["Plane-wave PAW calculations in VASP 6.6.1 (our patched build) of ordered supercells with the undoped lattice, on r²SCAN's structures (with rVV10 in a layered host), with no spin–orbit coupling. Our own script unfolds their bands onto the host's."], "members": [{"member": "1.67% of the Ga sites (6.3×10²⁰ cm⁻³)", "note": "It takes the site Ga 4i, beside 6 O.", "r²SCAN": 1.0, "TASK": 1.0, "LAK": 1.0}, {"member": "2.5% of the Ga sites (9.5×10²⁰ cm⁻³)", "note": "It takes the site Ga 4i, beside 6 O.", "HSE06": 1.0, "r²SCAN": 1.0, "TASK": 1.0, "LAK": 1.0}, {"member": "4.17% of the Ga sites (1.6×10²¹ cm⁻³)", "note": "It takes the site Ga 4i, beside 6 O. In HSE06, r²SCAN, TASK and LAK its effect on the Fermi level is uncertain.", "HSE06": 1.0, "r²SCAN": 1.0, "TASK": 1.0, "LAK": 1.0}, {"member": "8.33% of the Ga sites (3.2×10²¹ cm⁻³)", "note": "It takes the site Ga 4i, beside 6 O. In HSE06, r²SCAN, TASK and LAK its effect on the Fermi level is uncertain.", "HSE06": 1.0, "r²SCAN": 1.0, "TASK": 1.0, "LAK": 1.0}], "agreement": {"margin": 0.15, "all methods": {"on_each_member's_sign": {"agree": 4, "disagree": 0}, "on_each_pair's_order": {"agree": 0, "disagree": 0, "too_close_to_tell": 6}}, "TASK against r²SCAN": {"on_each_member's_sign": {"agree": 4, "disagree": 0}, "on_each_pair's_order": {"agree": 0, "disagree": 0, "too_close_to_tell": 6}, "mean_difference": 0.0, "mean_absolute_difference_as_percent_of_the_mean_size": 0.0, "mean_absolute_difference_in_changes_between_members_as_percent_of_their_mean_size": null}, "LAK against r²SCAN": {"on_each_member's_sign": {"agree": 4, "disagree": 0}, "on_each_pair's_order": {"agree": 0, "disagree": 0, "too_close_to_tell": 6}, "mean_difference": 0.0, "mean_absolute_difference_as_percent_of_the_mean_size": 0.0, "mean_absolute_difference_in_changes_between_members_as_percent_of_their_mean_size": null}, "HSE06 against r²SCAN": {"on_each_member's_sign": {"agree": 3, "disagree": 0}, "on_each_pair's_order": {"agree": 0, "disagree": 0, "too_close_to_tell": 3}, "mean_difference": 0.0, "mean_absolute_difference_as_percent_of_the_mean_size": 0.0, "mean_absolute_difference_in_changes_between_members_as_percent_of_their_mean_size": null}}}, {"quantity": "the change in the gap between the host's band edges, at the undoped lattice, in eV", "methods_and_checks": ["Plane-wave PAW calculations in VASP 6.6.1 (our patched build) of ordered supercells with the undoped lattice, on r²SCAN's structures (with rVV10 in a layered host), with no spin–orbit coupling. Our own script unfolds their bands onto the host's. None of these functionals has the carriers' dynamical screening, which narrows a real doped crystal's gap, and only the hybrid has part of their exchange. The gap's narrowing by carriers missed our check: for Si in β-Ga₂O₃ and Zn in GaAs, HSE06 gave only about 12% of that inferred from measurements, and the meta-GGAs about 5%. For 11 isovalent dopants in tetrahedral hosts and In₂O₃, HSE06's change of gap, with the lattice free, always had the measured sign, and a median error of 0.02 eV, or 18% (15 to 34% in the meta-GGAs). It missed our check on the differences between one host's dopants. The array's shape matters. For 147 dopants in two shapes of cell, scaled to one concentration, r²SCAN's change of gap differed by a median of 0.012 eV (28% of it), and for one in ten by over 0.04 eV, or more than its own size. The edges are the host's own, at a point 0.70 Å⁻¹ from Γ and at Γ, and each is the mean of any states that the dopant splits, at one k-point of the cell. Its own states, a split-off one or another valley may lie further into the gap."], "members": [{"member": "1.67% of the Ga sites (6.3×10²⁰ cm⁻³)", "note": "It takes the site Ga 4i, beside 6 O.", "r²SCAN": -0.044, "TASK": -0.073, "LAK": -0.038}, {"member": "2.5% of the Ga sites (9.5×10²⁰ cm⁻³)", "note": "It takes the site Ga 4i, beside 6 O.", "HSE06": -0.163, "r²SCAN": -0.059, "TASK": -0.098, "LAK": -0.049}, {"member": "4.17% of the Ga sites (1.6×10²¹ cm⁻³)", "note": "It takes the site Ga 4i, beside 6 O. In HSE06, r²SCAN, TASK and LAK its effect on the Fermi level is uncertain.", "HSE06": -0.248, "r²SCAN": -0.086, "TASK": -0.142, "LAK": -0.071}, {"member": "8.33% of the Ga sites (3.2×10²¹ cm⁻³)", "note": "It takes the site Ga 4i, beside 6 O. In HSE06, r²SCAN, TASK and LAK its effect on the Fermi level is uncertain.", "HSE06": -0.424, "r²SCAN": -0.151, "TASK": -0.253, "LAK": -0.126}], "agreement": {"margin": 0.01, "all methods": {"on_each_member's_sign": {"agree": 4, "disagree": 0}, "on_each_pair's_order": {"agree": 6, "disagree": 0}}, "TASK against r²SCAN": {"on_each_member's_sign": {"agree": 4, "disagree": 0}, "on_each_pair's_order": {"agree": 6, "disagree": 0}, "mean_difference": -0.0565, "mean_absolute_difference_as_percent_of_the_mean_size": 66.5, "mean_absolute_difference_in_changes_between_members_as_percent_of_their_mean_size": 67.8}, "LAK against r²SCAN": {"on_each_member's_sign": {"agree": 4, "disagree": 0}, "on_each_pair's_order": {"agree": 6, "disagree": 0}, "mean_difference": 0.014, "mean_absolute_difference_as_percent_of_the_mean_size": 16.5, "mean_absolute_difference_in_changes_between_members_as_percent_of_their_mean_size": 17.8}, "HSE06 against r²SCAN": {"on_each_member's_sign": {"agree": 3, "disagree": 0}, "on_each_pair's_order": {"agree": 3, "disagree": 0}, "mean_difference": -0.18, "mean_absolute_difference_as_percent_of_the_mean_size": 182.1, "mean_absolute_difference_in_changes_between_members_as_percent_of_their_mean_size": 183.7}}}, {"quantity": "the change in the gap once the lattice is free, in eV", "methods_and_checks": ["Plane-wave PAW calculations in VASP 6.6.1 (our patched build) of ordered supercells with the undoped lattice, on r²SCAN's structures (with rVV10 in a layered host), with no spin–orbit coupling. Our own script unfolds their bands onto the host's. None of these functionals has the carriers' dynamical screening, which narrows a real doped crystal's gap, and only the hybrid has part of their exchange. The gap's narrowing by carriers missed our check: for Si in β-Ga₂O₃ and Zn in GaAs, HSE06 gave only about 12% of that inferred from measurements, and the meta-GGAs about 5%. For 11 isovalent dopants in tetrahedral hosts and In₂O₃, HSE06's change of gap, with the lattice free, always had the measured sign, and a median error of 0.02 eV, or 18% (15 to 34% in the meta-GGAs). It missed our check on the differences between one host's dopants. The array's shape matters. For 147 dopants in two shapes of cell, scaled to one concentration, r²SCAN's change of gap differed by a median of 0.012 eV (28% of it), and for one in ten by over 0.04 eV, or more than its own size. The edges are the host's own, at a point 0.70 Å⁻¹ from Γ and at Γ, and each is the mean of any states that the dopant splits, at one k-point of the cell. Its own states, a split-off one or another valley may lie further into the gap. To that is added the undoped host's change of gap, in r²SCAN, under the strain that would free the doped cell."], "members": [{"member": "1.67% of the Ga sites (6.3×10²⁰ cm⁻³)", "note": "It takes the site Ga 4i, beside 6 O.", "r²SCAN": -0.11, "TASK": -0.139, "LAK": -0.103}, {"member": "2.5% of the Ga sites (9.5×10²⁰ cm⁻³)", "note": "It takes the site Ga 4i, beside 6 O.", "HSE06": -0.26, "r²SCAN": -0.156, "TASK": -0.196, "LAK": -0.147}, {"member": "4.17% of the Ga sites (1.6×10²¹ cm⁻³)", "note": "It takes the site Ga 4i, beside 6 O. In HSE06, r²SCAN, TASK and LAK its effect on the Fermi level is uncertain.", "HSE06": -0.41, "r²SCAN": -0.249, "TASK": -0.305, "LAK": -0.233}, {"member": "8.33% of the Ga sites (3.2×10²¹ cm⁻³)", "note": "It takes the site Ga 4i, beside 6 O. In HSE06, r²SCAN, TASK and LAK its effect on the Fermi level is uncertain.", "HSE06": -0.743, "r²SCAN": -0.47, "TASK": -0.572, "LAK": -0.445}], "agreement": {"margin": 0.01, "all methods": {"on_each_member's_sign": {"agree": 4, "disagree": 0}, "on_each_pair's_order": {"agree": 6, "disagree": 0}}, "TASK against r²SCAN": {"on_each_member's_sign": {"agree": 4, "disagree": 0}, "on_each_pair's_order": {"agree": 6, "disagree": 0}, "mean_difference": -0.0567, "mean_absolute_difference_as_percent_of_the_mean_size": 23.0, "mean_absolute_difference_in_changes_between_members_as_percent_of_their_mean_size": 20.0}, "LAK against r²SCAN": {"on_each_member's_sign": {"agree": 4, "disagree": 0}, "on_each_pair's_order": {"agree": 6, "disagree": 0}, "mean_difference": 0.0142, "mean_absolute_difference_as_percent_of_the_mean_size": 5.8, "mean_absolute_difference_in_changes_between_members_as_percent_of_their_mean_size": 5.2}, "HSE06 against r²SCAN": {"on_each_member's_sign": {"agree": 3, "disagree": 0}, "on_each_pair's_order": {"agree": 3, "disagree": 0}, "mean_difference": -0.179, "mean_absolute_difference_as_percent_of_the_mean_size": 61.5, "mean_absolute_difference_in_changes_between_members_as_percent_of_their_mean_size": 53.8}}}, {"quantity": "the Fermi level's depth into the conduction band, in eV", "methods_and_checks": ["Plane-wave PAW calculations in VASP 6.6.1 (our patched build) of ordered supercells with the undoped lattice, on r²SCAN's structures (with rVV10 in a layered host), with no spin–orbit coupling. Our own script unfolds their bands onto the host's. The rise of the absorption edge, or of the Fermi level over the valence edge, missed our check: for 10 donors in oxides and GaN, HSE06's was always above the measured one, by a median of 0.24 eV, or 82%, and the meta-GGAs' by 0.23 to 0.29 eV. It had the right order in 39 of the 41 pairs of one lab's samples that differ by over 0.05 eV. Between two shapes of cell, for 120 donors and acceptors in r²SCAN, the dopant's effect on the Fermi level differed by a median of 0.006 eV (2% of its depth), and for one in ten by over 0.04 eV (9%). Its effect on the mass differed by under 4% of the mass for nine in ten."], "members": [{"member": "1.67% of the Ga sites (6.3×10²⁰ cm⁻³)", "note": "It takes the site Ga 4i, beside 6 O.", "r²SCAN": 0.83, "TASK": 0.759, "LAK": 0.812}, {"member": "2.5% of the Ga sites (9.5×10²⁰ cm⁻³)", "note": "It takes the site Ga 4i, beside 6 O.", "HSE06": 1.055, "r²SCAN": 1.034, "TASK": 0.954, "LAK": 1.016}, {"member": "4.17% of the Ga sites (1.6×10²¹ cm⁻³)", "note": "It takes the site Ga 4i, beside 6 O. In HSE06, r²SCAN, TASK and LAK its effect on the Fermi level is uncertain.", "HSE06": 1.41, "r²SCAN": 1.346, "TASK": 1.253, "LAK": 1.328}, {"member": "8.33% of the Ga sites (3.2×10²¹ cm⁻³)", "note": "It takes the site Ga 4i, beside 6 O. In HSE06, r²SCAN, TASK and LAK its effect on the Fermi level is uncertain.", "HSE06": 1.962, "r²SCAN": 1.848, "TASK": 1.737, "LAK": 1.837}], "agreement": {"margin": 0.03, "all methods": {"on_each_member's_sign": {"agree": 4, "disagree": 0}, "on_each_pair's_order": {"agree": 6, "disagree": 0}}, "TASK against r²SCAN": {"on_each_member's_sign": {"agree": 4, "disagree": 0}, "on_each_pair's_order": {"agree": 6, "disagree": 0}, "mean_difference": -0.0888, "mean_absolute_difference_as_percent_of_the_mean_size": 7.0, "mean_absolute_difference_in_changes_between_members_as_percent_of_their_mean_size": 4.0}, "LAK against r²SCAN": {"on_each_member's_sign": {"agree": 4, "disagree": 0}, "on_each_pair's_order": {"agree": 6, "disagree": 0}, "mean_difference": -0.0163, "mean_absolute_difference_as_percent_of_the_mean_size": 1.3, "mean_absolute_difference_in_changes_between_members_as_percent_of_their_mean_size": 0.6}, "HSE06 against r²SCAN": {"on_each_member's_sign": {"agree": 3, "disagree": 0}, "on_each_pair's_order": {"agree": 3, "disagree": 0}, "mean_difference": 0.0663, "mean_absolute_difference_as_percent_of_the_mean_size": 4.7, "mean_absolute_difference_in_changes_between_members_as_percent_of_their_mean_size": 11.4}}}, {"quantity": "the electrons' optical mass, in free electron masses", "methods_and_checks": ["Plane-wave PAW calculations in VASP 6.6.1 (our patched build) of ordered supercells with the undoped lattice, on r²SCAN's structures (with rVV10 in a layered host), with no spin–orbit coupling. Our own script unfolds their bands onto the host's. The masses missed our check against measured plasma energies: for 10 pairs of host and dopant, HSE06's median error was 32%, and the meta-GGAs' 19 to 34%. In HSE06, Mo in In₂O₃ got no mass, and counts as a miss. P in Ge was within 1%, Sn in In₂O₃ about 10% too light, C in GaAs 45% too heavy, and Nb in SrTiO₃ 65% too light. Two labs' masses for Al in ZnO themselves differ by a factor of 1.8. Between two shapes of cell, for 120 donors and acceptors in r²SCAN, the dopant's effect on the Fermi level differed by a median of 0.006 eV (2% of its depth), and for one in ten by over 0.04 eV (9%). Its effect on the mass differed by under 4% of the mass for nine in ten."], "members": [{"member": "1.67% of the Ga sites (6.3×10²⁰ cm⁻³)", "note": "It takes the site Ga 4i, beside 6 O.", "r²SCAN": 0.391, "TASK": 0.41, "LAK": 0.394}, {"member": "2.5% of the Ga sites (9.5×10²⁰ cm⁻³)", "note": "It takes the site Ga 4i, beside 6 O.", "HSE06": 0.406, "r²SCAN": 0.427, "TASK": 0.443, "LAK": 0.428}, {"member": "4.17% of the Ga sites (1.6×10²¹ cm⁻³)", "note": "It takes the site Ga 4i, beside 6 O. In HSE06, r²SCAN, TASK and LAK its effect on the Fermi level is uncertain.", "HSE06": 0.453, "r²SCAN": 0.487, "TASK": 0.498, "LAK": 0.485}, {"member": "8.33% of the Ga sites (3.2×10²¹ cm⁻³)", "note": "It takes the site Ga 4i, beside 6 O. In HSE06, r²SCAN, TASK and LAK its effect on the Fermi level is uncertain.", "HSE06": 0.553, "r²SCAN": 0.607, "TASK": 0.621, "LAK": 0.598}], "agreement": {"margin": 0.04, "all methods": {"on_each_member's_sign": {"agree": 4, "disagree": 0}, "on_each_pair's_order": {"agree": 5, "disagree": 0, "too_close_to_tell": 1}}, "TASK against r²SCAN": {"on_each_member's_sign": {"agree": 4, "disagree": 0}, "on_each_pair's_order": {"agree": 5, "disagree": 0, "too_close_to_tell": 1}, "mean_difference": 0.015, "mean_absolute_difference_as_percent_of_the_mean_size": 3.1, "mean_absolute_difference_in_changes_between_members_as_percent_of_their_mean_size": 3.7}, "LAK against r²SCAN": {"on_each_member's_sign": {"agree": 4, "disagree": 0}, "on_each_pair's_order": {"agree": 5, "disagree": 0, "too_close_to_tell": 1}, "mean_difference": -0.00175, "mean_absolute_difference_as_percent_of_the_mean_size": 0.8, "mean_absolute_difference_in_changes_between_members_as_percent_of_their_mean_size": 5.5}, "HSE06 against r²SCAN": {"on_each_member's_sign": {"agree": 3, "disagree": 0}, "on_each_pair's_order": {"agree": 3, "disagree": 0}, "mean_difference": -0.0363, "mean_absolute_difference_as_percent_of_the_mean_size": 7.2, "mean_absolute_difference_in_changes_between_members_as_percent_of_their_mean_size": 18.3}}}, {"quantity": "the electrons' optical mass over that of the undoped host's rigid bands with as many, less one, in %", "methods_and_checks": ["Plane-wave PAW calculations in VASP 6.6.1 (our patched build) of ordered supercells with the undoped lattice, on r²SCAN's structures (with rVV10 in a layered host), with no spin–orbit coupling. Our own script unfolds their bands onto the host's. Between two shapes of cell, for 120 donors and acceptors in r²SCAN, the dopant's effect on the Fermi level differed by a median of 0.006 eV (2% of its depth), and for one in ten by over 0.04 eV (9%). Its effect on the mass differed by under 4% of the mass for nine in ten."], "members": [{"member": "1.67% of the Ga sites (6.3×10²⁰ cm⁻³)", "note": "It takes the site Ga 4i, beside 6 O.", "r²SCAN": 0.0, "TASK": 1.0, "LAK": 0.0}, {"member": "2.5% of the Ga sites (9.5×10²⁰ cm⁻³)", "note": "It takes the site Ga 4i, beside 6 O.", "HSE06": -1.0, "r²SCAN": 0.0, "TASK": 1.0, "LAK": 0.0}, {"member": "4.17% of the Ga sites (1.6×10²¹ cm⁻³)", "note": "It takes the site Ga 4i, beside 6 O. In HSE06, r²SCAN, TASK and LAK its effect on the Fermi level is uncertain.", "HSE06": -3.0, "r²SCAN": 0.0, "TASK": 1.0, "LAK": 0.0}, {"member": "8.33% of the Ga sites (3.2×10²¹ cm⁻³)", "note": "It takes the site Ga 4i, beside 6 O. In HSE06, r²SCAN, TASK and LAK its effect on the Fermi level is uncertain.", "HSE06": -2.0, "r²SCAN": 3.0, "TASK": 4.0, "LAK": 2.0}], "agreement": {"margin": 8.0, "all methods": {"on_each_member's_sign": {"agree": 0, "disagree": 0, "too_close_to_tell": 4}, "on_each_pair's_order": {"agree": 0, "disagree": 0, "too_close_to_tell": 6}}, "TASK against r²SCAN": {"on_each_member's_sign": {"agree": 0, "disagree": 0, "too_close_to_tell": 4}, "on_each_pair's_order": {"agree": 0, "disagree": 0, "too_close_to_tell": 6}, "mean_difference": 1.0, "mean_absolute_difference_as_percent_of_the_mean_size": null, "mean_absolute_difference_in_changes_between_members_as_percent_of_their_mean_size": null}, "LAK against r²SCAN": {"on_each_member's_sign": {"agree": 0, "disagree": 0, "too_close_to_tell": 4}, "on_each_pair's_order": {"agree": 0, "disagree": 0, "too_close_to_tell": 6}, "mean_difference": -0.25, "mean_absolute_difference_as_percent_of_the_mean_size": null, "mean_absolute_difference_in_changes_between_members_as_percent_of_their_mean_size": null}, "HSE06 against r²SCAN": {"on_each_member's_sign": {"agree": 0, "disagree": 0, "too_close_to_tell": 3}, "on_each_pair's_order": {"agree": 0, "disagree": 0, "too_close_to_tell": 3}, "mean_difference": -3.0, "mean_absolute_difference_as_percent_of_the_mean_size": null, "mean_absolute_difference_in_changes_between_members_as_percent_of_their_mean_size": null}}}, {"quantity": "the rise of the vertical absorption edge with electrons, at the undoped lattice, in eV", "methods_and_checks": ["Plane-wave PAW calculations in VASP 6.6.1 (our patched build) of ordered supercells with the undoped lattice, on r²SCAN's structures (with rVV10 in a layered host), with no spin–orbit coupling. Our own script unfolds their bands onto the host's. None of these functionals has the carriers' dynamical screening, which narrows a real doped crystal's gap, and only the hybrid has part of their exchange. The rise of the absorption edge, or of the Fermi level over the valence edge, missed our check: for 10 donors in oxides and GaN, HSE06's was always above the measured one, by a median of 0.24 eV, or 82%, and the meta-GGAs' by 0.23 to 0.29 eV. It had the right order in 39 of the 41 pairs of one lab's samples that differ by over 0.05 eV."], "members": [{"member": "1.67% of the Ga sites (6.3×10²⁰ cm⁻³)", "note": "It takes the site Ga 4i, beside 6 O.", "r²SCAN": 0.787, "TASK": 0.688, "LAK": 0.775}, {"member": "2.5% of the Ga sites (9.5×10²⁰ cm⁻³)", "note": "It takes the site Ga 4i, beside 6 O.", "HSE06": 0.902, "r²SCAN": 0.978, "TASK": 0.859, "LAK": 0.968}, {"member": "4.17% of the Ga sites (1.6×10²¹ cm⁻³)", "note": "It takes the site Ga 4i, beside 6 O. In HSE06, r²SCAN, TASK and LAK its effect on the Fermi level is uncertain.", "HSE06": 1.176, "r²SCAN": 1.265, "TASK": 1.117, "LAK": 1.261}, {"member": "8.33% of the Ga sites (3.2×10²¹ cm⁻³)", "note": "It takes the site Ga 4i, beside 6 O. In HSE06, r²SCAN, TASK and LAK its effect on the Fermi level is uncertain.", "HSE06": 1.561, "r²SCAN": 1.709, "TASK": 1.489, "LAK": 1.72}], "agreement": {"margin": 0.03, "all methods": {"on_each_member's_sign": {"agree": 4, "disagree": 0}, "on_each_pair's_order": {"agree": 6, "disagree": 0}}, "TASK against r²SCAN": {"on_each_member's_sign": {"agree": 4, "disagree": 0}, "on_each_pair's_order": {"agree": 6, "disagree": 0}, "mean_difference": -0.146, "mean_absolute_difference_as_percent_of_the_mean_size": 12.4, "mean_absolute_difference_in_changes_between_members_as_percent_of_their_mean_size": 12.8}, "LAK against r²SCAN": {"on_each_member's_sign": {"agree": 4, "disagree": 0}, "on_each_pair's_order": {"agree": 6, "disagree": 0}, "mean_difference": -0.00375, "mean_absolute_difference_as_percent_of_the_mean_size": 0.8, "mean_absolute_difference_in_changes_between_members_as_percent_of_their_mean_size": 2.5}, "HSE06 against r²SCAN": {"on_each_member's_sign": {"agree": 3, "disagree": 0}, "on_each_pair's_order": {"agree": 3, "disagree": 0}, "mean_difference": -0.104, "mean_absolute_difference_as_percent_of_the_mean_size": 7.9, "mean_absolute_difference_in_changes_between_members_as_percent_of_their_mean_size": 9.8}}}, {"quantity": "the lattice's mean linear strain over the dopants' density, in Å³", "methods_and_checks": ["r²SCAN in VASP 6.6.1 (our patched build): the stress of an ordered supercell, relaxed at the undoped lattice, over the host's stiffness. Against measured lattices, for 17 dopants in Si, Ge, diamond, GaAs, GaSb and two oxides, the median error in the strain over the dopants' density was 0.25 Å³, or 9%, with every sign right, which passed our check. In those oxides, Nb's in SrTiO₃ was 1% too large, and Sn's in In₂O₃ 37% too small. It has no layered host."], "members": [{"member": "1.67% of the Ga sites (6.3×10²⁰ cm⁻³)", "note": "It takes the site Ga 4i, beside 6 O.", "r²SCAN": 4.32}, {"member": "2.5% of the Ga sites (9.5×10²⁰ cm⁻³)", "note": "It takes the site Ga 4i, beside 6 O.", "r²SCAN": 4.29}, {"member": "4.17% of the Ga sites (1.6×10²¹ cm⁻³)", "note": "It takes the site Ga 4i, beside 6 O. In HSE06, r²SCAN, TASK and LAK its effect on the Fermi level is uncertain.", "r²SCAN": 4.28}, {"member": "8.33% of the Ga sites (3.2×10²¹ cm⁻³)", "note": "It takes the site Ga 4i, beside 6 O. In HSE06, r²SCAN, TASK and LAK its effect on the Fermi level is uncertain.", "r²SCAN": 4.22}]}]}